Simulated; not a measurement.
{"step": "AlH2(N(CH3)3)* → AlH2* + N(CH3)3*", "face": "Rh(111)", "about": "Part of a network of reactions for the thermal atomic layer deposition of Rh on itself. The slab was cut from the crystal at rev-vdW-DF2's lattice (a = 3.811 Å), and is 6.6 Å thick, with its lowest 50% of atoms held. In rev-vdW-DF2's tests of this slab with Cl, CO and an adatom, a finer k-mesh than the energies' moved an energy of adsorption by up to 0.01 eV (0.6%), a wider cell (where the site was the same) by 0.04 eV (2.1%), and more held layers by 0.06 eV (3.0%), where the percentages are of those energies' mean size. The clean slab has no moment in rev-vdW-DF2, but r²SCAN+rVV10 has a magnetic state that is 3 meV an atom lower, which isn't used.", "method": "Plane-wave PAW DFT in our DFT code. rev-vdW-DF2 made the structures and vibrations, from starts that learned potentials proposed, and r²SCAN+rVV10, optB88-vdW and RPBE are single points on those structures. optB88-vdW is close kin to rev-vdW-DF2, so their agreement shows little, and RPBE has no dispersion, so it binds large fragments too weakly. A star marks what is adsorbed. Each fragment is alone in its cell on a clean face, where a film that grows is crowded and rough. Energies are electronic, with no zero-point energy unless they say so. The slab is Rh64, with its lowest 32 atoms held, in a cell of 1.01 nm² by 25 Å, with a dipole correction. Its k-mesh is 2×2 shifted for structures and 3×3 shifted for energies, which are extrapolated from a Gaussian smearing of 0.2 eV. Each energy had a search for lower electronic states. rev-vdW-DF2's also tested for a magnet, and the other methods have spin only where it found one. Wavenumbers are with the slab held still, so by the reduced mass the stretch of a bond to one of its atoms is too low, by up to about half where that atom is much the lighter. Reactants and products are each at their lowest found, and apart, from runs that aren't among those timed here. Atoms count as bonded within 1.22 times the sum of their covalent radii plus 0.1 Å, and hollows of different stacking aren't told apart.", "search": "The learned potential PET-MAD began 18 scans and 40 guesses with the bonds half made, and refined the lowest, which it also tried at 24 other places. Another learned potential climbed from 32 copies of the lowest tops. DFT tried 4 of the lowest paths, and a lower one may exist. Moves between sites and conformers are taken to be faster than the step. One calculator jumped between all these structures, which is the likely cause of any warning on its trajectory's energy.", "known_errors": ["Against 15 barriers of small molecules on Ru, Rh, Ir and NiAl, derived from measurements (three are those of functionals that match molecular beams, one of them RPBE), the mean absolute error was 0.41 eV (46% of the mean size) in rev-vdW-DF2, 0.50 (55%) in r²SCAN+rVV10, 0.35 (39%) in optB88-vdW and 0.16 (18%) in RPBE. On average rev-vdW-DF2 put the 7 from the gas 0.56 eV (77%) too low, the 5 splittings on the surface 0.29 eV (31%) too low and the 3 recombinations 0.28 eV (22%) too high. In rev-vdW-DF2, 29 differences between them of over 0.2 eV (0.87 on average) were 58% off, and 86% had the right sign. So rev-vdW-DF2 missed our pass mark (0.2 eV and 25%, with differences under 50% off and 85% right in sign). RPBE met it. Trends between faces are barely tested. No measured case had a halogen, a precursor or a large ligand, or was on Mo or a silicide.", "In all 26 whole reactions that were checked against tabulated enthalpies (of metal halides, carbonyls and RuO₄), all four methods put the way from the gaseous precursor to the film too far uphill, by a mean 1.6 to 1.9 eV a molecule (47% to 57% of the mean size). Their spread doesn't show this error, and how it's shared among the steps is unknown.", "A random 162 steps were searched again on PET-MAD alone, about three times as hard and from another seed. In rev-vdW-DF2 its top was over 0.1 eV lower (about 14% of a typical barrier) in 24, and that much higher in 11. Only 10 of the lower ones were converged saddles that lead to the products, and those were at most 0.5 eV lower.", "As a test of the program alone, VASP made r²SCAN+rVV10 single points on the same structures for 1099 steps of smaller fragments without spin. Its barriers differed from our DFT code's by a mean 0.004 eV (0.6% of their mean size), and by at most 0.03."], "outcome": "The top is a saddle that was converged on DFT's forces, with a negative curvature along its mode. DFT relaxations from its two sides gave the structures before and after it. Those could stop at 0.05 eV/Å, so either may be a shelf and no true minimum.", "top_above_the_reactants_eV": {"rev-vdW-DF2": 1.17, "r²SCAN+rVV10": 1.37, "optB88-vdW": 1.07, "RPBE": 1.04, "range": "0.33 eV, 28% of their mean size (0.30 eV without RPBE)"}, "reaction_energy_eV": {"rev-vdW-DF2": 0.38, "r²SCAN+rVV10": 0.43, "optB88-vdW": 0.32, "RPBE": 0.78, "range": "0.46 eV, 96% of their mean size (0.11 eV without RPBE)", "signs": "agree"}, "rates": {"about": "By transition-state theory, at kT/h over the highest in free energy of the top and the two sides, with no tunnelling, diffusion or count of equivalent paths. Where two fragments meet, a constant is per site, and is to be multiplied by both coverages. The adsorbate's atoms vibrate harmonically on a rigid slab, with imaginary modes and those under 50 cm⁻¹ raised to that, which understates the entropy of what is loosely bound.", "°C": [200, 300, 400], "forward": {"rev-vdW-DF2_zero_point_change_to_the_top_eV": -0.08, "rev-vdW-DF2_prefactor_over_the_top_at_300_°C_per_s": "1.9e+13", "log10_rate_constant_per_s": {"rev-vdW-DF2": [1.5, 3.6, 5.1], "r²SCAN+rVV10": [-0.5, 2.0, 3.7], "optB88-vdW": [2.6, 4.5, 5.9], "RPBE": [2.9, 4.8, 6.1], "range": [3.4, 2.8, 2.4], "range_without_RPBE": [3.1, 2.5, 2.2]}}, "backward": {"rev-vdW-DF2_zero_point_change_to_the_top_eV": -0.02, "rev-vdW-DF2_prefactor_over_the_top_at_300_°C_per_s": "2.5e+13", "log10_rate_constant_per_s": {"rev-vdW-DF2": [5.2, 6.6, 7.7], "r²SCAN+rVV10": [3.7, 5.4, 6.6], "optB88-vdW": [5.5, 6.9, 7.9], "RPBE": [10.7, 11.2, 11.6], "range": [7.0, 5.8, 5.0], "range_without_RPBE": [1.8, 1.5, 1.3]}}}, "in_rev-vdW-DF2": {"apart": {"AlH2(N(CH3)3)*": "Al to 3 Rh; H to 1 Rh (×2)", "AlH2*": "Al to 3 Rh; H to 1 Rh", "N(CH3)3*": "N to 1 Rh"}, "along_the_path": {"before": {"eV_against_the_top_on_the_structures_mesh": -0.66, "parting_Al1–N6_Å": 2.07, "bonded": "Al to 3 Rh; H to 1 Rh"}, "top": {"eV_against_the_top_on_the_structures_mesh": 0.0, "parting_Al1–N6_Å": 3.28, "bonded": "Al to 3 Rh; H to 1 Rh"}, "after": {"eV_against_the_top_on_the_structures_mesh": -0.42, "parting_Al1–N6_Å": 3.84, "bonded": "Al to 3 Rh; N to 1 Rh; H to 1 Rh"}}, "at_the_top": {"bonds_to_the_slab_Å": {"Al1–Rh(s)": [2.43, 2.44, 2.54], "H16–Rh(s)": [1.62]}, "own_bonds_Å": {"C2–N6": 1.46, "N6–C7": 1.46, "N6–C11": 1.46, "Al1–H15": 1.59, "Al1–H16": 2.02}, "bader_charge_e": 1.09, "bader_charges_e": {"Al1": 1.98, "C2": 0.32, "N6": -0.96, "C7": 0.32, "C11": 0.32}, "work_function_eV": {"clean": 5.43, "with_it": 4.75}, "d_band_centre_of_the_bonded_atoms_when_clean_eV": -1.77, "largest_move_of_a_slab_atom_Å": 0.14, "wavenumbers_cm-1": "66i 33 50 73 91 116 136 181 264 277 300 302 328 385 413 422 449 508 568 814 1014 1016 1031 1074 1083 1160 1244 1249 1376 1387 1404 1417 1421 1428 1445 1447 1455 1830 1870 2824 2837 2845 2902 2958 2966 2974 3016 3028", "structure_Å": "Al1 0.00 0.00 1.93; C2 3.64 2.32 3.23; H3 3.49 3.15 2.51; H4 4.07 2.75 4.16; H5 4.36 1.61 2.80; N6 2.36 1.66 3.49; C7 1.39 2.63 3.98; H8 1.21 3.40 3.22; H9 0.43 2.13 4.20; H10 1.74 3.13 4.91; C11 2.57 0.56 4.42; H12 1.61 0.07 4.65; H13 3.25 -0.18 3.98; H14 3.01 0.91 5.38; H15 -0.32 -0.08 3.48; H16 1.68 -1.11 1.68; Rh(s) -1.45 -0.88 0.04; Rh(s) 1.34 -0.90 0.11; Rh(s) -0.07 1.53 0.03"}}, "notes_on_the_results": {"doubts": ["AlH2* is 0.18 eV higher in rev-vdW-DF2 in the lowest pose found with no bond past the usual limit."]}, "run_times": ["a search for a fragment's poses with the learned potential PET-MAD (80 atoms): 680 s on 16 vCPUs (AMD EPYC).", "a search for a step's saddles with the learned potential PET-MAD (80 atoms): 1,910 s on 16 vCPUs (AMD EPYC).", "rev-vdW-DF2 search for a saddle and its ends in our DFT code, with the learned potential PET-MAD choosing the steps, 2 runs (80 atoms): 385 to 1,286 s each on 16 vCPUs (AMD EPYC).", "rev-vdW-DF2 relaxation of a slab in our DFT code (64 atoms): 27 s on 16 vCPUs (AMD EPYC).", "rev-vdW-DF2 single point on a slab in our DFT code, with a search for lower electronic states, 3 runs (64 to 80 atoms): 18 to 434 s each on 16 vCPUs (AMD EPYC, Intel Xeon).", "r²SCAN+rVV10 single point on a slab in our DFT code, with a search for lower electronic states, 2 runs (64 to 80 atoms): 101 to 170 s each on 16 vCPUs (AMD EPYC).", "optB88-vdW single point on a slab in our DFT code, with a search for lower electronic states, 2 runs (64 to 80 atoms): 40 to 68 s each on 16 vCPUs (AMD EPYC).", "RPBE single point on a slab in our DFT code, with a search for lower electronic states, 2 runs (64 to 80 atoms): 29 to 51 s each on 16 vCPUs (AMD EPYC).", "searches for saddles and their ends with a learned potential, and not DFT (80 atoms): 30 s on one shared H100.", "rev-vdW-DF2 force constants of an adsorbate by finite differences in our DFT code, 3 runs (80 atoms): 839 to 1,371 s each on 16 vCPUs (AMD EPYC, Intel Xeon)."]}